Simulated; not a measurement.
{"formula": "Na2Ti3O7", "space_group": "P2_1/m", "property": "the optical frequencies, with the atoms that move in each", "method": {"name": "lattice dynamics at Γ, starting from the crystal as relaxed in r²SCAN", "program": "our DFT code", "run_in": "r²SCAN", "as_run": ["Our DFT code calculated the vibrations at Γ by perturbation theory in r²SCAN, for the relaxed crystal."], "in_general": "The harmonic frequencies at the zone centre of the primitive cell are calculated in the ground state's own method and magnetic order, for a metal or an insulator. They leave out the longitudinal shift, anharmonicity and the rest of the zone, so they can't show that a crystal is stable. Against 15 or more crystals' measurements, r²SCAN's and HSE06's highest frequency was typically 2 or 3% off, more if soft. Our DFT code gives the force constants, or VASP the forces on displaced atoms, from which our own scripts take them. The scripts impose the crystal's symmetry and the acoustic sum rule, and find the modes."}, "notes": ["Our DFT code calculated the vibrations at Γ by perturbation theory in r²SCAN, for the relaxed crystal."], "structure": {"cell": {"a": 8.551, "b": 3.784, "c": 9.137, "beta": 101.72}, "sites": [["Na", "2e", -0.0015, 0.25, 0.1585], ["Na", "2e", 0.1811, 0.25, 0.5854], ["Ti", "2e", 0.5313, 0.25, 0.2802], ["Ti", "2e", 0.6473, 0.25, 0.985], ["Ti", "2e", 0.7496, 0.25, 0.6763], ["O", "2e", 0.3034, 0.25, 0.3171], ["O", "2e", 0.415, 0.25, 0.0436], ["O", "2e", 0.5153, 0.25, 0.7535], ["O", "2e", 0.6497, 0.25, 0.4626], ["O", "2e", 0.7189, 0.25, 0.1876], ["O", "2e", 0.8255, 0.25, 0.9087], ["O", "2e", 0.9445, 0.25, 0.6532]], "relaxed_in": "r²SCAN", "starting_structure": "a measured one from the Crystallography Open Database"}, "values": {"lowest_optical_vibration_at_Γ_in_cm⁻¹": 70, "highest_vibration_at_Γ_without_the_longitudinal_shift_in_cm⁻¹": 910}, "notes_on_the_results": {"notes": ["Optical vibrations at Γ in cm⁻¹, each with the element that has the largest share of its kinetic energy: 70 (91% Na), 70 (87% Na), 102 (37% Na), 112 (62% Ti), 116 (77% Na), 117 (89% Na), 118 (55% Na), 119 (82% Na), 140 (72% Na), 152 (39% Na), 153 (54% O), 154 (67% Na), 154 (55% O), 170 (37% Ti), 173 (73% Ti), 193 (54% Na), 196 (61% Ti), 196 (67% Ti), 199 (56% Na), 217 (56% Na), 219 (79% O), 223 (83% O), 229 (44% Ti), 230 (35% Na), 233 (60% O), 253 (63% O), 256 (70% O), 257 (34% O), 258 (66% O), 277 (68% O), 280 (53% Ti), 282 (52% Ti), 284 (82% O), 287 (57% O), 289 (74% O), 294 (71% O), 299 (71% O), 308 (54% O), 315 (80% O), 315 (55% O), 330 (72% O), 342 (51% O), 350 (87% O), 382 (84% O), 383 (80% O), 396 (95% O), 407 (72% O), 432 (88% O), 445 (89% O), 463 (95% O), 470 (89% O), 482 (90% O), 485 (85% O), 497 (85% O), 515 (94% O), 548 (76% O), 560 (75% O), 575 (97% O), 576 (72% O), 618 (98% O), 643 (99% O), 666 (67% O), 685 (69% O), 717 (89% O), 742 (89% O), 817 (79% O), 842 (80% O), 885 (77% O), 910 (82% O). In a polar crystal these are the transverse frequencies.", "Each element's frequency in cm⁻¹, if one of its atoms moved in every primitive cell, all in step, with the other atoms held, as a root mean square over sites and directions: Na 170, Ti 354 and O 466. That leaves out the forces between an atom and its own copies, the nearest 3.8 Å away, so an atom that moved alone could be far faster. The root mean square of all the frequencies at Γ, with the three acoustic ones as zero, is 404 cm⁻¹."]}, "run_times": {"this_calculation": ["Our DFT code, r²SCAN DFPT Γ-point phonons with their ground state (24 atoms, 36 k-points): 8.6 min on 16 vCPUs (AMD EPYC)."]}}